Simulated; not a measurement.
{"formula": "MnAl2I6Br2", "space_group": "C2/m", "property": "orbital make-up of the electronic states", "method": {"name": "r²SCAN+U+rVV10 (U = 1.7 eV on Mn), with Löwdin's projections of the states", "program": "our DFT code", "known_error": "In our tests on eleven compounds of Cr to Ni, VASP's U, which acts on other orbitals than our DFT code's, gave the d states 1 to 9 points more of the valence edge, in one made the lowest empty state another band's, and moved the d states' centre up by up to 0.4 eV and the anion's p down by up to 0.6 in the five where those were compared, while another choice of orbitals often changes a share by 10 to 60% of itself."}, "notes": ["Our DFT code projects the states on free atoms' orbitals, made orthogonal by Löwdin's method, and our own script averages over energy, so counts and shares are approximate.", "A shell's centre is the mean energy of the middle 80% of its filled states, over all its element's atoms, and its marks are the means around their 10% and 90% points. Its count includes its share of the bonds, so a formally empty shell has one too.", "Energies are from the valence-band top, and states are counted down to −12 eV, or −17 for Al 3p, I 5p and Br 4p. A shell may have gaps between its marks, so its centre is a mean and needn't be a level. Weight in a distant band can pull a mark far out, and the centre too.", "The U lowers the filled states of the shell that it acts on and raises the empty ones, so these figures depend on its size.", "The shares of the highest filled and the lowest empty state are means over any states that are degenerate with them. Those within 0.3 eV can differ, since a flatter band nearby can outweigh that state.", "The rest of the states lies in shells that aren't named, such as most elements' outer s, or in no orbital, as between the atoms. At the lowest empty state it is so large that the named shells are a poor description. Most metals' empty p shells aren't projected on, so their neighbours' counts and shares take in part of that weight.", "These states are calculated without spin–orbit coupling, which would split Br 4p and I 5p.", "The remaining notes are on the crystal's structure and ground state.", "In our tests on five chlorides and bromides, the gap in r²SCAN with a U was up to 1.5 eV too narrow.", "r²SCAN+U+rVV10 can choose the wrong magnetic order, or give one to a crystal that really has none."], "values": {"filled_shells": {"Mn 3d": {"electrons_per_atom": 5.3, "centre_eV": -3.84, "lower_mark_eV": -4.2, "upper_mark_eV": -1.9}, "Al 3p": {"electrons_per_atom": 1.7, "centre_eV": null, "lower_mark_eV": null, "upper_mark_eV": -2.1}, "I 5p": {"electrons_per_atom": 5.3, "centre_eV": -1.76, "lower_mark_eV": -3.8, "upper_mark_eV": -0.5}, "Br 4p": {"electrons_per_atom": 5.4, "centre_eV": -1.85, "lower_mark_eV": -3.8, "upper_mark_eV": -0.9}}, "shares_within_0.3_eV_of_the_valence_band_top_percent": {"I 5p": 87, "Mn 3d": 9, "Br 4p": 3, "the rest": 1}, "shares_within_0.3_eV_of_the_conduction_band_bottom_percent": {"Mn 3d": 70, "I 5p": 7, "Br 4p": 2, "Al 3p": 2, "the rest": 20}, "shares_of_the_highest_filled_state_percent": {"I 5p": 89, "Mn 3d": 9, "Br 4p": 1, "the rest": 1}, "shares_of_the_lowest_empty_state_percent": {"Mn 3d": 42, "I 5p": 13, "Br 4p": 4, "Al 3p": 1, "the rest": 40}}, "structure": {"cell": {"a": 12.924, "b": 9.865, "c": 6.843, "beta": 99.04}, "sites": [["Mn", "2a", 0, 0, 0], ["Al", "4i", 0.1983, 0, 0.6706], ["I", "4i", 0.1944, 0, 0.2956], ["I", "8j", 0.0975, 0.2031, 0.7827], ["Br", "4i", 0.3708, 0, 0.8047]], "relaxed_in": "r²SCAN+U+rVV10 (U = 1.7 eV on Mn)", "starting_structure": "a calculated one from the Open Quantum Materials Database"}, "ground_state": {"method": "r²SCAN+U+rVV10", "program": "our DFT code", "energy_above_hull_meV_per_atom": 16, "magnetic_order": "antiferromagnetic"}, "notes_on_the_results": {"notes": ["Part of Al 3p lies far down, among the s bands, which pull its lower mark down to −13.1 eV, and can pull its centre too, which comes out at −5.76 eV, so neither is given as a value."]}, "run_times": {"this_property": ["Our DFT code, r²SCAN+U+rVV10 single point with density of states (22 atoms, 4×4×4 k-mesh, 7×7×7 k-mesh for the density of states, spin-polarised): 8.4 min on 16 vCPUs (Intel Xeon)."]}}